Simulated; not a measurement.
{"material": "amorphous SiO₂/largely crystalline HfO₂ with an oxide layer of 50% La and 50% Ta", "family": "dipole layers between amorphous silica and largely crystalline hafnia", "design": {"dopant": "La", "codopant": "Ta", "share": 50}, "added_cations_1e14_per_cm2": {"La": 3.63, "Ta": 3.63}, "method": "Learned potentials made this structure. NEP89 quenched the two films, and PET-MAD relaxed them, and then, with every mass set to 25 u, melted the middle of the stack at 5000 K, held it at 3200 K for 4.5 ps, cooled it to 1400 K in 9 ps and then to 100 K, and relaxed it. r²SCAN at 500 eV (PAW, Γ point, dipole correction) then relaxed it for up to 12 steps, towards 0.12 eV/Å. Atoms tagged 0 stayed where the potentials put them, and those tagged 2 moved as one body. The undoped stacks' and crystalline oxides' values were calculated beforehand in the DFT code, with the same PAW files. A threshold shift is the vacuum step of a blank, which is the same stack with a layer of HfO₂, less this stack's.", "check_against_measurements": "This method missed its check: for six elements, differences between mean shifts were 0.32 V off, where 0.25 was allowed and predicting no change gives 0.44. That supports a large change's direction, and not its size. The other quantities are unchecked.", "limits": "There is no silicon channel, gate metal or fixed charge, and the layer was put at the interface by hand. The potentials have no explicit long-range electrostatics. PET-MAD's energies favour large dipoles more than r²SCAN's do, so it probably exaggerates differences between layers. The slab's free faces can set its gap. The melt's height is fixed by an assumed volume for each oxide, which the added thickness mostly repeats.", "note": "This is one small glass. Its step scatters from glass to glass by 0.6 to 1.2 V, depending on the layer, so only the mean of many is a prediction. A state's shares are as the DFT code divides it among the atoms, and another division would give other shares.", "zero_of_the_shifts": "The blank only adds HfO₂ to HfO₂, which should shift nothing, yet its vacuum step lies 0.26 ± 0.05 V from that of the stack with no layer, for an unknown cause. So the zero of these shifts is unsure by about that much, and those from the blank were mostly more negative than the measured ones.", "threshold_shift_of_all_cells_V": {"mean": -0.384, "standard_error": 0.066, "cells": 128, "mean_from_the_stack_with_no_layer": -0.119}, "r2SCAN": {"vacuum_step_hafnia_less_silica_eV": 0.004, "slab_gap_eV": 3.448, "highest_filled_state_shares": {"O": 0.94, "Si": 0.0, "Hf": 0.04, "Ta": 0.0, "La": 0.02}, "lowest_empty_state_shares": {"O": 0.45, "Si": 0.05, "Hf": 0.0, "Ta": 0.49, "La": 0.01}, "threshold_shift_V": -1.426, "largest_force_left_eV_per_angstrom": 0.116, "dopants": {"La": {"effective_coordination_number": 4.96, "oxygen_bond_angstrom": 2.388, "share_of_its_oxygens_on_Si": 0.11, "share_of_its_oxygens_on_Hf": 0.56}, "Ta": {"effective_coordination_number": 4.46, "oxygen_bond_angstrom": 1.896, "share_of_its_oxygens_on_Si": 0.29, "share_of_its_oxygens_on_Hf": 0.35}}, "Si_O_Si_bridges": 44, "oxygens_on_one_Si": 8, "O_O_bonds": 0}, "structure_from_the_learned_potentials": {"cell_angstrom": [10.5, 10.5, 30.0], "elements": "O O Si O O O O O O Si Si O Si Si Si O O O Si O O O Si O O O Si Si O O Si O O O Si O Si O O Si O O O O O Si O Si O Si Si O O Si Si Si O O O O O Si O O O O Si Si O O O O Hf Hf O Hf O O Hf O Hf O O Hf Hf O Hf O Hf O O O O O O Hf O O O O O Hf O Hf O O Hf Hf O O Hf O O O O O O O O O Hf O O O O Hf O O Hf Hf Hf O O Hf O Hf Hf O O O O O Hf O O Ta O La O O Ta Ta O O La O O La O O O O O O O O Ta La", "tags": "100001000111110101000100000111101001000111011101100111001001000100101010111212121111222121222211111122111121212122212122121122121111222222221122111111111111111111111111", "positions_angstrom": [[5.11, 4.403, 10.358], [2.27, 1.735, 8.63], [4.449, 5.534, 6.433], [8.019, 7.15, 5.44], [8.524, 3.012, 6.665], [0.52, 4.574, 10.733], [5.318, 6.712, 5.692], [0.569, 9.319, 8.88], [6.514, 10.289, 7.93], [3.14, 0.842, 9.725], [3.117, 8.757, 14.258], [5.816, 8.743, 9.96], [9.703, 0.888, 12.435], [2.216, 0.826, 12.778], [6.81, 8.898, 8.748], [3.122, 8.39, 17.763], [5.598, 1.404, 6.067], [8.342, 8.974, 9.395], [6.651, 0.181, 6.332], [6.735, 7.722, 7.638], [9.37, 0.597, 8.084], [2.658, 2.071, 13.739], [8.494, 4.187, 7.777], [1.124, 5.967, 8.556], [9.398, 8.479, 7.131], [2.342, 7.92, 7.409], [1.857, 1.486, 7.043], [9.743, 3.565, 10.475], [4.708, 1.177, 10.067], [9.871, 7.893, 13.206], [7.573, 3.52, 12.34], [7.057, 4.287, 8.478], [4.59, 2.591, 12.203], [2.818, 5.676, 6.339], [5.484, 4.293, 8.822], [0.423, 3.713, 14.959], [4.62, 2.615, 6.565], [8.17, 0.663, 5.896], [8.886, 5.684, 7.361], [5.781, 8.809, 11.568], [8.68, 0.663, 13.648], [3.784, 5.237, 12.424], [1.88, 10.378, 6.811], [3.024, 10.003, 13.204], [9.844, 2.149, 11.319], [0.893, 6.059, 10.161], [4.791, 5.529, 8.028], [3.318, 6.758, 12.087], [5.64, 10.363, 12.056], [1.972, 9.331, 8.044], [1.638, 6.504, 7.089], [8.427, 4.255, 11.149], [8.346, 3.34, 13.698], [4.89, 4.174, 11.94], [9.27, 1.555, 6.761], [6.573, 7.714, 6.018], [10.144, 7.076, 10.526], [0.367, 1.914, 6.484], [4.869, 4.063, 5.833], [6.957, 2.137, 11.591], [4.868, 2.918, 8.167], [9.285, 6.987, 6.479], [3.149, 9.836, 9.036], [6.298, 4.53, 12.665], [9.59, 3.572, 8.805], [6.321, 9.27, 5.546], [5.496, 1.407, 11.482], [9.541, 9.507, 8.387], [2.395, 0.986, 11.162], [3.066, 2.214, 6.245], [2.245, 6.65, 10.872], [0.346, 6.641, 6.088], [2.972, 6.963, 19.19], [6.716, 1.603, 18.896], [10.25, 0.245, 20.878], [3.046, 0.642, 23.023], [4.679, 5.826, 18.846], [8.296, 9.734, 22.544], [4.725, 9.89, 20.398], [6.545, 7.329, 24.557], [9.974, 6.34, 18.445], [9.731, 4.88, 17.023], [1.504, 5.576, 18.832], [4.914, 4.399, 20.395], [10.046, 5.89, 23.034], [3.042, 4.516, 24.507], [8.299, 3.225, 24.13], [9.987, 3.064, 20.847], [4.797, 8.477, 24.128], [6.007, 6.835, 16.712], [1.297, 7.006, 22.741], [4.795, 1.76, 22.737], [4.796, 7.008, 22.739], [3.044, 9.766, 24.491], [1.052, 2.802, 18.896], [8.434, 0.264, 15.708], [7.079, 4.52, 16.071], [7.225, 8.168, 12.092], [8.368, 0.377, 19.038], [6.791, 0.708, 16.986], [10.044, 7.328, 24.557], [3.046, 5.889, 23.034], [2.942, 0.536, 20.809], [1.291, 4.263, 20.361], [4.597, 8.546, 14.78], [9.959, 5.611, 20.545], [6.545, 5.892, 23.031], [2.84, 1.751, 18.768], [10.05, 2.075, 24.55], [6.428, 0.391, 20.834], [8.296, 8.48, 24.129], [1.932, 8.871, 15.333], [8.301, 4.484, 22.551], [1.3, 1.76, 22.732], [1.292, 9.732, 22.543], [6.461, 3.045, 20.61], [6.548, 9.772, 24.5], [1.399, 0.211, 18.678], [4.801, 9.733, 22.545], [10.051, 4.518, 24.508], [1.448, 9.612, 20.46], [3.046, 2.072, 24.557], [6.562, 5.605, 20.986], [8.794, 7.86, 18.457], [4.792, 4.482, 22.551], [4.795, 3.225, 24.132], [0.658, 0.699, 13.095], [6.546, 4.519, 24.502], [8.175, 4.221, 20.463], [1.133, 9.048, 17.197], [9.933, 1.649, 19.399], [3.029, 5.629, 20.937], [8.295, 7.009, 22.74], [10.048, 0.641, 23.024], [6.546, 2.078, 24.553], [1.296, 8.476, 24.128], [6.546, 0.643, 23.025], [3.048, 7.326, 24.56], [10.045, 9.77, 24.499], [8.297, 1.76, 22.737], [0.884, 8.113, 19.258], [5.609, 3.528, 18.321], [1.299, 3.224, 24.13], [1.296, 4.48, 22.549], [7.815, 5.435, 18.74], [2.163, 3.124, 15.246], [9.536, 10.076, 11.416], [7.086, 6.978, 14.631], [0.435, 7.235, 16.832], [4.659, 0.729, 18.787], [9.152, 8.274, 11.653], [8.912, 3.962, 15.573], [10.093, 10.111, 16.51], [3.22, 3.217, 20.1], [5.444, 9.177, 16.958], [8.369, 2.862, 18.903], [3.183, 8.436, 20.589], [0.74, 6.307, 14.843], [2.578, 7.395, 13.382], [5.812, 8.688, 19.304], [4.607, 7.738, 11.899], [8.935, 2.21, 16.153], [9.029, 5.781, 14.596], [2.867, 4.759, 15.19], [7.411, 9.009, 15.436], [2.757, 2.225, 16.796], [6.306, 5.226, 17.674], [8.024, 8.897, 20.183]]}, "structure_after_r2SCAN": {"cell_angstrom": [10.5, 10.5, 30.0], "elements": "O O Si O O O O O O Si Si O Si Si Si O O O Si O O O Si O O O Si Si O O Si O O O Si O Si O O Si O O O O O Si O Si O Si Si O O Si Si Si O O O O O Si O O O O Si Si O O O O Hf Hf O Hf O O Hf O Hf O O Hf Hf O Hf O Hf O O O O O O Hf O O O O O Hf O Hf O O Hf Hf O O Hf O O O O O O O O O Hf O O O O Hf O O Hf Hf Hf O O Hf O Hf Hf O O O O O Hf O O Ta O La O O Ta Ta O O La O O La O O O O O O O O Ta La", "tags": "100001000111110101000100000111101001000111011101100111001001000100101010111212121111222121222211111122111121212122212122121122121111222222221122111111111111111111111111", "positions_angstrom": [[5.078, 4.393, 10.346], [2.27, 1.735, 8.63], [4.449, 5.534, 6.433], [8.019, 7.15, 5.44], [8.524, 3.012, 6.665], [0.537, 4.538, 10.726], [5.318, 6.712, 5.692], [0.569, 9.319, 8.88], [6.514, 10.289, 7.93], [3.113, 0.837, 9.726], [2.954, 8.722, 14.125], [5.788, 8.733, 9.93], [9.643, 0.854, 12.38], [2.132, 0.831, 12.725], [6.81, 8.898, 8.748], [2.914, 8.278, 17.577], [5.598, 1.404, 6.067], [8.338, 8.963, 9.378], [6.651, 0.181, 6.332], [6.735, 7.722, 7.638], [9.37, 0.597, 8.084], [2.628, 2.07, 13.645], [8.494, 4.187, 7.777], [1.124, 5.967, 8.556], [9.398, 8.479, 7.131], [2.342, 7.92, 7.409], [1.857, 1.486, 7.043], [9.746, 3.549, 10.466], [4.675, 1.166, 10.049], [9.818, 7.921, 13.21], [7.553, 3.478, 12.244], [7.057, 4.287, 8.478], [4.597, 2.56, 12.196], [2.818, 5.676, 6.339], [5.484, 4.293, 8.822], [0.294, 3.586, 14.856], [4.62, 2.615, 6.565], [8.17, 0.663, 5.896], [8.886, 5.684, 7.361], [5.761, 8.782, 11.544], [8.549, 0.536, 13.504], [3.786, 5.21, 12.433], [1.88, 10.378, 6.811], [2.901, 9.964, 13.067], [9.807, 2.118, 11.26], [0.901, 6.028, 10.157], [4.791, 5.529, 8.028], [3.308, 6.715, 12.043], [5.62, 10.339, 12.023], [1.972, 9.331, 8.044], [1.638, 6.504, 7.089], [8.43, 4.263, 11.108], [8.313, 3.162, 13.575], [4.877, 4.14, 11.929], [9.27, 1.555, 6.761], [6.573, 7.714, 6.018], [10.164, 7.04, 10.543], [0.367, 1.914, 6.484], [4.869, 4.063, 5.833], [6.929, 2.133, 11.441], [4.868, 2.918, 8.167], [9.285, 6.987, 6.479], [3.149, 9.836, 9.036], [6.303, 4.505, 12.609], [9.59, 3.572, 8.805], [6.321, 9.27, 5.546], [5.48, 1.383, 11.449], [9.541, 9.507, 8.387], [2.316, 1.016, 11.115], [3.066, 2.214, 6.245], [2.296, 6.579, 10.787], [0.346, 6.641, 6.088], [2.736, 6.854, 19.004], [6.453, 1.508, 18.696], [9.984, 0.132, 20.642], [2.784, 0.534, 22.808], [4.442, 5.712, 18.642], [8.034, 9.625, 22.329], [4.473, 9.769, 20.197], [6.283, 7.22, 24.342], [9.767, 6.282, 18.284], [9.551, 4.809, 16.868], [1.275, 5.458, 18.628], [4.662, 4.3, 20.201], [9.784, 5.781, 22.819], [2.78, 4.407, 24.293], [8.037, 3.116, 23.916], [9.727, 2.968, 20.625], [4.535, 8.368, 23.913], [5.751, 6.709, 16.492], [1.035, 6.897, 22.527], [4.533, 1.652, 22.522], [4.534, 6.899, 22.524], [2.782, 9.658, 24.276], [0.819, 2.671, 18.712], [8.224, 0.162, 15.572], [6.932, 4.434, 15.876], [7.206, 8.144, 12.031], [8.1, 0.283, 18.799], [6.543, 0.632, 16.766], [9.782, 7.219, 24.342], [2.784, 5.78, 22.819], [2.688, 0.43, 20.602], [1.048, 4.15, 20.158], [4.436, 8.495, 14.622], [9.71, 5.522, 20.342], [6.283, 5.784, 22.816], [2.606, 1.629, 18.64], [9.788, 1.967, 24.336], [6.172, 0.286, 20.622], [8.034, 8.371, 23.914], [1.764, 8.872, 15.179], [8.039, 4.376, 22.336], [1.038, 1.651, 22.517], [1.03, 9.623, 22.329], [6.195, 2.944, 20.398], [6.286, 9.663, 24.285], [1.193, 0.077, 18.48], [4.539, 9.624, 22.33], [9.789, 4.409, 24.294], [1.196, 9.502, 20.264], [2.784, 1.964, 24.342], [6.305, 5.497, 20.766], [8.584, 7.788, 18.275], [4.53, 4.373, 22.337], [4.533, 3.116, 23.918], [0.579, 0.74, 13.088], [6.284, 4.41, 24.287], [7.916, 4.127, 20.256], [0.933, 8.974, 17.026], [9.666, 1.561, 19.18], [2.779, 5.53, 20.723], [8.033, 6.9, 22.525], [9.786, 0.532, 22.809], [6.284, 1.97, 24.338], [1.034, 8.367, 23.914], [6.284, 0.534, 22.811], [2.786, 7.217, 24.345], [9.783, 9.661, 24.284], [8.035, 1.651, 22.523], [0.666, 7.979, 19.072], [5.356, 3.414, 18.089], [1.037, 3.116, 23.915], [1.034, 4.372, 22.334], [7.56, 5.337, 18.517], [2.053, 3.08, 15.153], [9.585, 10.045, 11.339], [6.942, 6.837, 14.518], [0.214, 7.173, 16.647], [4.416, 0.592, 18.574], [9.145, 8.266, 11.638], [8.765, 3.846, 15.448], [9.887, 10.034, 16.355], [2.971, 3.107, 19.94], [5.233, 9.084, 16.793], [8.098, 2.768, 18.706], [2.93, 8.337, 20.392], [0.598, 6.19, 14.729], [2.455, 7.351, 13.258], [5.572, 8.558, 19.133], [4.6, 7.69, 11.858], [8.764, 2.106, 16.059], [8.902, 5.634, 14.375], [2.71, 4.746, 15.135], [7.256, 8.893, 15.292], [2.586, 2.133, 16.673], [6.053, 5.112, 17.472], [7.778, 8.836, 20.0]]}, "run_times": ["melt and quench of 2 cells with the learned potential PET-MAD, 64 runs (168 atoms): 2,310 to 6,753 s each on 4 vCPUs (AMD EPYC, Intel Xeon).", "r²SCAN relaxation, 128 runs (168 atoms): 128 to 709 s each on 16 vCPUs (AMD EPYC, Intel Xeon).", "HSE06 single point, 4 runs (168 atoms): 451 to 754 s each on 16 vCPUs (AMD EPYC)."]}